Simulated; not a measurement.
{"material": "monolayer MoSSe (S side down) on TaC(100)", "family": "contacts to monolayer semiconductors", "design": {"channel": "S-down-MoSSe", "contact": "TaC", "face": null}, "system": "monolayer MoSSe (S side down) on TaC(100)", "channel": "MoSSe (S side down)", "contact": "TaC", "contact_structure": "rock salt", "contact_face": "(100)", "method": "One unstrained sheet on a slab of the contact, relaxed in r²SCAN+rVV10 by our DFT code, with 0.1 eV of Gaussian smearing, from a structure that the learned potential PET-MAD had chosen and relaxed. The free sheet's HSE06 band edges, with spin–orbit shifts from r²SCAN in VASP, are placed by the electrostatic potential at the sheet's innermost atoms. The values are the cells' weighted mean.", "check_against_measurements": {"summary": "Against published spectra of 18 monolayers on clean conductors (such as those of Bruix et al.), hole barriers were 0.20 eV off (root mean square, and 0.64 at worst), and the change from one channel to another 0.13 eV off, while three monolayer transistors' electron barriers (Xing et al. and Liu et al.) were 0.16 to 0.63 eV under the calculated ones. The change from one contact to another is much less sure: in those spectra it was 0.23 eV off, no better than predicting no change (0.20), and in devices, mostly of thicker flakes that were calculated as one sheet, it was 0.34 eV off against 0.42, a gain that rests on one laboratory's series, with only 5 of 14 large calculated changes measured at half their size or more. One more measured contact gave no result, as its relaxation didn't settle. A later comparison, with one spectrum each of MoSSe, WSSe, PtTe₂, phosphorene, arsenene and PbI₂ (such as that of Sakano et al.), was worse: their hole barriers were 0.38 eV off (0.73 for phosphorene), and a change of channel 0.41 eV, against 0.73 for predicting none. Beyond those, only the dichalcogenides of Mo and W, PtSe₂, InSe and GaSe were compared. The other properties, the metallic compounds and most of the other contacts weren't.", "properties": {"electron barrier": {"bar": "missed, with an error of 0.23 eV in a change of contact in spectra, against 0.20 for predicting no change, though it met the bar in devices and, over all the spectra, for a change of channel", "least_change_taken_as_resolved": "0.45 eV"}, "hole barrier": {"bar": "missed, with an error of 0.23 eV in a change of contact in spectra, against 0.20 for predicting no change, though it met the bar in devices and, over all the spectra, for a change of channel", "least_change_taken_as_resolved": "0.45 eV"}}, "failed": {"a barrier's change between two contacts, against spectra": "an error in a change of 0.23 eV, against a bar of 0.40 and 0.20 for predicting no change, though it beat that against devices"}}, "limits": "This is an ideal, clean and static contact to an undoped sheet, unlike a metal that is evaporated straight onto one. The free sheet's edges are moved rigidly, which leaves out the contact's screening of the gap and the mixing of their states. Barriers read from transistors can be far lower. Only pure Fe, Co and Ni have spin, and no charge density wave is looked for, though a contact's free top layer can relax into one. The sheet can shift one thin slab's work function by up to about 0.3 eV.", "notes": ["its edges are moved with the potential at its middle, so once carriers enter a band that lies on one side, the barriers can be off by about 0.3 eV"], "caution": "Some of these results are doubtful; see the notes after them.", "definitions": "The electron barrier is the sheet's conduction edge less the Fermi level, and the hole barrier the Fermi level less its valence edge. The spacing is between the two facing planes of atoms. The work of separation parts the two without letting either relax.", "free_sheet": {"structure": "Janus 2H", "lattice_A": [3.237, 3.237], "ionisation_energy_eV": 6.376, "electron_affinity_eV": 4.429}, "values": {"electron_barrier_eV": 0.17, "hole_barrier_eV": 1.777, "work_function_of_slab_underside_eV": 3.639, "vacuum_level_change_on_adding_sheet_eV": 0.237, "rigid_work_of_separation_J_per_m2": 0.731, "spacing_between_outer_planes_A": 2.941}, "cells": [{"contact_thickness": "4 planes", "contact_strains": [0.0277, -0.0291], "area_A2": 108.87, "weight": 0.5, "values": {"electron_barrier_eV": 0.163, "hole_barrier_eV": 1.784, "work_function_of_slab_underside_eV": 3.6, "vacuum_level_change_on_adding_sheet_eV": 0.271, "rigid_work_of_separation_J_per_m2": 0.717, "spacing_between_outer_planes_A": 2.965}, "largest_force_eV_per_A": 0.007, "structure_from_learned_potential": {"cell_A": [[-9.71, 0.0, 0.0], [3.237, -11.212, 0.0], [0.0, 0.0, 27.171]], "symbols": ["Mo", "S", "Se", "Mo", "S", "Se", "Mo", "S", "Se", "Mo", "S", "Se", "Mo", "S", "Se", "Mo", "S", "Se", "Mo", "S", "Se", "Mo", "S", "Se", "Mo", "S", "Se", "Mo", "S", "Se", "Mo", "S", "Se", "Mo", "S", "Se", "Ta", "Ta", "Ta", "Ta", "Ta", "Ta", "Ta", "Ta", "Ta", "Ta", "Ta", "C", "C", "C", "C", "C", "C", "C", "C", "C", "C", "C", "Ta", "Ta", "Ta", "Ta", "Ta", "Ta", "Ta", "Ta", "Ta", "Ta", "Ta", "C", "C", "C", "C", "C", "C", "C", "C", "C", "C", "C", "Ta", "Ta", "Ta", "Ta", "Ta", "Ta", "Ta", "Ta", "Ta", "Ta", "Ta", "C", "C", "C", "C", "C", "C", "C", "C", "C", "C", "C", "Ta", "Ta", "Ta", "Ta", "Ta", "Ta", "Ta", "Ta", "Ta", "Ta", "Ta", "C", "C", "C", "C", "C", "C", "C", "C", "C", "C", "C"], "positions_A": [[-11.595, -10.635, 18.404], [-11.623, -8.758, 16.89], [-11.612, -8.778, 20.107], [-13.224, -7.813, 18.43], [-13.207, -5.923, 16.944], [-13.195, -5.963, 20.154], [-14.813, -5.01, 18.494], [-14.79, -3.161, 16.953], [-14.801, -3.124, 20.148], [-8.341, -10.615, 18.42], [-8.368, -8.72, 16.928], [-8.364, -8.766, 20.126], [-9.993, -7.827, 18.448], [-9.973, -5.958, 16.951], [-9.98, -5.968, 20.156], [-11.581, -5.009, 18.469], [-11.546, -3.156, 16.914], [-11.555, -3.126, 20.134], [-13.174, -2.209, 18.448], [-13.191, -0.344, 16.903], [-13.2, -0.33, 20.103], [-5.109, -10.614, 18.383], [-5.144, -8.705, 16.88], [-5.114, -8.772, 20.111], [-6.741, -7.812, 18.464], [-6.731, -5.932, 16.979], [-6.729, -5.956, 20.171], [-8.352, -5.023, 18.489], [-8.316, -3.193, 16.926], [-8.342, -3.132, 20.141], [-9.942, -2.207, 18.424], [-9.959, -0.331, 16.854], [-9.948, -0.33, 20.087], [-6.717, -2.224, 18.445], [-6.728, -0.389, 16.863], [-6.738, -0.336, 20.091], [1.181, -7.141, 13.647], [0.295, -10.199, 13.649], [-0.003, -0.008, 13.67], [-0.893, -3.063, 13.655], [-1.761, -6.115, 13.648], [-2.635, -9.166, 13.662], [-3.829, -2.039, 13.647], [-4.703, -5.101, 13.649], [-5.579, -8.164, 13.665], [-6.766, -1.005, 13.667], [-7.655, -4.072, 13.654], [-3.673, -7.141, 13.845], [-4.558, -10.195, 13.851], [-1.619, -11.208, 13.846], [-5.747, -3.056, 13.827], [-6.618, -6.122, 13.828], [2.213, -9.182, 13.834], [-8.686, -2.034, 13.84], [0.149, -5.092, 13.834], [-0.725, -8.15, 13.839], [-1.919, -1.026, 13.835], [-2.803, -4.081, 13.833], [-6.62, -6.116, 11.484], [2.207, -9.174, 11.484], [-4.561, -10.193, 11.484], [-8.68, -2.039, 11.484], [0.147, -5.096, 11.484], [-0.736, -8.154, 11.484], [-1.913, -1.019, 11.484], [-2.795, -4.077, 11.484], [-3.678, -7.135, 11.484], [-4.855, 0.0, 11.484], [-5.738, -3.058, 11.484], [-1.765, -6.116, 11.588], [-2.648, -9.174, 11.588], [0.294, -10.193, 11.588], [-3.825, -2.039, 11.588], [-4.708, -5.096, 11.588], [-5.591, -8.154, 11.588], [-6.768, -1.019, 11.588], [-7.65, -4.077, 11.588], [1.177, -7.135, 11.588], [3.237, -11.212, 11.588], [-0.883, -3.058, 11.588], [-4.708, -5.096, 9.383], [-5.591, -8.154, 9.383], [-2.648, -9.174, 9.383], [-6.768, -1.019, 9.383], [-7.65, -4.077, 9.383], [1.177, -7.135, 9.383], [3.237, -11.212, 9.383], [-0.883, -3.058, 9.383], [-1.765, -6.116, 9.383], [0.294, -10.193, 9.383], [-3.825, -2.039, 9.383], [0.147, -5.096, 9.264], [-0.736, -8.154, 9.264], [2.207, -9.174, 9.264], [-1.913, -1.019, 9.264], [-2.795, -4.077, 9.264], [-3.678, -7.135, 9.264], [-1.618, -11.212, 9.264], [-5.738, -3.058, 9.264], [-6.62, -6.116, 9.264], [-4.561, -10.193, 9.264], [-8.68, -2.039, 9.264], [-2.795, -4.077, 7.218], [-3.678, -7.135, 7.218], [-0.736, -8.154, 7.218], [-1.618, -11.212, 7.218], [-5.738, -3.058, 7.218], [-6.62, -6.116, 7.218], [-4.561, -10.193, 7.218], [-8.68, -2.039, 7.218], [0.147, -5.096, 7.218], [2.207, -9.174, 7.218], [-1.913, -1.019, 7.218], [-7.65, -4.077, 7.0], [1.177, -7.135, 7.0], [-5.591, -8.154, 7.0], [3.237, -11.212, 7.0], [-0.883, -3.058, 7.0], [-1.765, -6.116, 7.0], [0.294, -10.193, 7.0], [-3.825, -2.039, 7.0], [-4.708, -5.096, 7.0], [-2.648, -9.174, 7.0], [-6.768, -1.019, 7.0]]}, "structure_after_dft": {"cell_A": [[-9.71, 0.0, 0.0], [3.237, -11.212, 0.0], [0.0, 0.0, 27.171]], "symbols": ["Mo", "S", "Se", "Mo", "S", "Se", "Mo", "S", "Se", "Mo", "S", "Se", "Mo", "S", "Se", "Mo", "S", "Se", "Mo", "S", "Se", "Mo", "S", "Se", "Mo", "S", "Se", "Mo", "S", "Se", "Mo", "S", "Se", "Mo", "S", "Se", "Ta", "Ta", "Ta", "Ta", "Ta", "Ta", "Ta", "Ta", "Ta", "Ta", "Ta", "C", "C", "C", "C", "C", "C", "C", "C", "C", "C", "C", "Ta", "Ta", "Ta", "Ta", "Ta", "Ta", "Ta", "Ta", "Ta", "Ta", "Ta", "C", "C", "C", "C", "C", "C", "C", "C", "C", "C", "C", "Ta", "Ta", "Ta", "Ta", "Ta", "Ta", "Ta", "Ta", "Ta", "Ta", "Ta", "C", "C", "C", "C", "C", "C", "C", "C", "C", "C", "C", "Ta", "Ta", "Ta", "Ta", "Ta", "Ta", "Ta", "Ta", "Ta", "Ta", "Ta", "C", "C", "C", "C", "C", "C", "C", "C", "C", "C", "C"], "positions_A": [[-11.593, -10.632, 18.229], [-11.648, -8.76, 16.722], [-11.625, -8.784, 19.954], [-13.229, -7.804, 18.267], [-13.214, -5.903, 16.794], [-13.188, -5.956, 20.009], [-14.812, -5.0, 18.354], [-14.767, -3.167, 16.807], [-14.776, -3.106, 20.004], [-8.331, -10.598, 18.241], [-8.381, -8.691, 16.774], [-8.374, -8.766, 19.98], [-10.008, -7.827, 18.292], [-9.983, -5.964, 16.804], [-9.992, -5.97, 20.015], [-11.574, -4.995, 18.309], [-11.508, -3.149, 16.734], [-11.527, -3.106, 19.969], [-13.147, -2.204, 18.276], [-13.179, -0.331, 16.732], [-13.188, -0.319, 19.936], [-5.096, -10.6, 18.201], [-5.162, -8.671, 16.715], [-5.116, -8.767, 19.952], [-6.751, -7.796, 18.314], [-6.732, -5.921, 16.85], [-6.731, -5.951, 20.047], [-8.352, -5.028, 18.344], [-8.285, -3.225, 16.761], [-8.332, -3.126, 19.986], [-9.913, -2.202, 18.241], [-9.937, -0.31, 16.67], [-9.933, -0.316, 19.908], [-6.699, -2.235, 18.28], [-6.719, -0.412, 16.69], [-6.734, -0.335, 19.922], [1.191, -7.138, 13.712], [0.296, -10.198, 13.711], [-0.013, -0.018, 13.758], [-0.912, -3.064, 13.731], [-1.754, -6.118, 13.71], [-2.621, -9.158, 13.737], [-3.844, -2.037, 13.705], [-4.705, -5.112, 13.711], [-5.569, -8.182, 13.749], [-6.772, -0.987, 13.751], [-7.665, -4.05, 13.73], [-3.669, -7.143, 13.852], [-4.557, -10.193, 13.857], [-1.619, -11.206, 13.85], [-5.75, -3.054, 13.849], [-6.616, -6.121, 13.85], [2.215, -9.183, 13.849], [-8.691, -2.03, 13.855], [0.149, -5.086, 13.849], [-0.718, -8.146, 13.851], [-1.924, -1.027, 13.854], [-2.808, -4.085, 13.851], [-6.62, -6.116, 11.544], [2.207, -9.174, 11.544], [-4.561, -10.193, 11.544], [-8.68, -2.039, 11.544], [0.147, -5.096, 11.544], [-0.736, -8.154, 11.544], [-1.913, -1.019, 11.544], [-2.795, -4.077, 11.544], [-3.678, -7.135, 11.544], [-4.855, 0.0, 11.544], [-5.738, -3.058, 11.544], [-1.765, -6.116, 11.667], [-2.648, -9.174, 11.667], [0.294, -10.193, 11.667], [-3.825, -2.039, 11.667], [-4.708, -5.096, 11.667], [-5.591, -8.154, 11.667], [-6.768, -1.019, 11.667], [-7.65, -4.077, 11.667], [1.177, -7.135, 11.667], [3.237, -11.212, 11.667], [-0.883, -3.058, 11.667], [-4.708, -5.096, 9.464], [-5.591, -8.154, 9.464], [-2.648, -9.174, 9.464], [-6.768, -1.019, 9.464], [-7.65, -4.077, 9.464], [1.177, -7.135, 9.464], [3.237, -11.212, 9.464], [-0.883, -3.058, 9.464], [-1.765, -6.116, 9.464], [0.294, -10.193, 9.464], [-3.825, -2.039, 9.464], [0.147, -5.096, 9.323], [-0.736, -8.154, 9.323], [2.207, -9.174, 9.323], [-1.913, -1.019, 9.323], [-2.795, -4.077, 9.323], [-3.678, -7.135, 9.323], [-1.618, -11.212, 9.323], [-5.738, -3.058, 9.323], [-6.62, -6.116, 9.323], [-4.561, -10.193, 9.323], [-8.68, -2.039, 9.323], [-2.795, -4.077, 7.286], [-3.678, -7.135, 7.286], [-0.736, -8.154, 7.286], [-1.618, -11.212, 7.286], [-5.738, -3.058, 7.286], [-6.62, -6.116, 7.286], [-4.561, -10.193, 7.286], [-8.68, -2.039, 7.286], [0.147, -5.096, 7.286], [2.207, -9.174, 7.286], [-1.913, -1.019, 7.286], [-7.65, -4.077, 7.093], [1.177, -7.135, 7.093], [-5.591, -8.154, 7.093], [3.237, -11.212, 7.093], [-0.883, -3.058, 7.093], [-1.765, -6.116, 7.093], [0.294, -10.193, 7.093], [-3.825, -2.039, 7.093], [-4.708, -5.096, 7.093], [-2.648, -9.174, 7.093], [-6.768, -1.019, 7.093]]}}, {"contact_thickness": "5 planes", "contact_strains": [0.0277, -0.0291], "area_A2": 108.87, "weight": 0.5, "values": {"electron_barrier_eV": 0.178, "hole_barrier_eV": 1.77, "work_function_of_slab_underside_eV": 3.678, "vacuum_level_change_on_adding_sheet_eV": 0.204, "rigid_work_of_separation_J_per_m2": 0.745, "spacing_between_outer_planes_A": 2.917}, "largest_force_eV_per_A": 0.012, "structure_from_learned_potential": {"cell_A": [[-9.71, 0.0, 0.0], [3.237, -11.212, 0.0], [0.0, 0.0, 29.413]], "symbols": ["Mo", "S", "Se", "Mo", "S", "Se", "Mo", "S", "Se", "Mo", "S", "Se", "Mo", "S", "Se", "Mo", "S", "Se", "Mo", "S", "Se", "Mo", "S", "Se", "Mo", "S", "Se", "Mo", "S", "Se", "Mo", "S", "Se", "Mo", "S", "Se", "Ta", "Ta", "Ta", "Ta", "Ta", "Ta", "Ta", "Ta", "Ta", "Ta", "Ta", "C", "C", "C", "C", "C", "C", "C", "C", "C", "C", "C", "Ta", "Ta", "Ta", "Ta", "Ta", "Ta", "Ta", "Ta", "Ta", "Ta", "Ta", "C", "C", "C", "C", "C", "C", "C", "C", "C", "C", "C", "Ta", "Ta", "Ta", "Ta", "Ta", "Ta", "Ta", "Ta", "Ta", "Ta", "Ta", "C", "C", "C", "C", "C", "C", "C", "C", "C", "C", "C", "Ta", "Ta", "Ta", "Ta", "Ta", "Ta", "Ta", "Ta", "Ta", "Ta", "Ta", "C", "C", "C", "C", "C", "C", "C", "C", "C", "C", "C", "Ta", "Ta", "Ta", "Ta", "Ta", "Ta", "Ta", "Ta", "Ta", "Ta", "Ta", "C", "C", "C", "C", "C", "C", "C", "C", "C", "C", "C"], "positions_A": [[-7.113, -18.924, 20.665], [-7.12, -17.042, 19.176], [-7.114, -17.073, 22.384], [-8.722, -16.105, 20.71], [-8.686, -14.24, 19.186], [-8.688, -14.234, 22.398], [-10.304, -13.304, 20.721], [-10.301, -11.453, 19.165], [-10.312, -11.414, 22.362], [-3.86, -18.907, 20.681], [-3.87, -17.012, 19.205], [-3.866, -17.061, 22.4], [-5.49, -16.118, 20.726], [-5.453, -14.271, 19.196], [-5.474, -14.239, 22.402], [-7.072, -13.302, 20.697], [-7.061, -11.444, 19.12], [-7.063, -11.414, 22.348], [-8.688, -10.5, 20.666], [-8.718, -8.614, 19.148], [-8.718, -8.638, 22.35], [-0.631, -18.907, 20.648], [-0.642, -17.001, 19.169], [-0.62, -17.068, 22.386], [-2.241, -16.104, 20.736], [-2.218, -14.245, 19.22], [-2.222, -14.23, 22.413], [-3.845, -13.316, 20.717], [-3.829, -11.492, 19.132], [-3.852, -11.42, 22.356], [-5.454, -10.498, 20.637], [-5.489, -8.601, 19.103], [-5.468, -8.642, 22.336], [-2.232, -10.518, 20.658], [-2.259, -8.656, 19.112], [-2.256, -8.647, 22.336], [1.18, -7.142, 15.879], [0.292, -10.195, 15.881], [-0.01, -0.008, 15.897], [-0.887, -3.061, 15.881], [-1.755, -6.112, 15.884], [-2.64, -9.163, 15.9], [-3.827, -2.039, 15.879], [-4.699, -5.104, 15.886], [-5.586, -8.164, 15.902], [-6.773, -1.008, 15.894], [-7.65, -4.078, 15.882], [-3.672, -7.14, 16.086], [-4.564, -10.192, 16.085], [-1.626, -11.209, 16.074], [-5.743, -3.059, 16.064], [-6.614, -6.124, 16.069], [2.207, -9.182, 16.073], [-8.686, -2.033, 16.074], [0.155, -5.093, 16.07], [-0.729, -8.151, 16.083], [-1.924, -1.025, 16.073], [-2.798, -4.081, 16.072], [-6.62, -6.116, 13.736], [2.207, -9.174, 13.736], [-4.561, -10.193, 13.736], [-8.68, -2.039, 13.736], [0.147, -5.096, 13.736], [-0.736, -8.154, 13.736], [-1.913, -1.019, 13.736], [-2.795, -4.077, 13.736], [-3.678, -7.135, 13.736], [-4.855, 0.0, 13.736], [-5.738, -3.058, 13.736], [-1.765, -6.116, 13.802], [-2.648, -9.174, 13.802], [0.294, -10.193, 13.802], [-3.825, -2.039, 13.802], [-4.708, -5.096, 13.802], [-5.591, -8.154, 13.802], [-6.768, -1.019, 13.802], [-7.65, -4.077, 13.802], [1.177, -7.135, 13.802], [3.237, -11.212, 13.802], [-0.883, -3.058, 13.802], [-4.708, -5.096, 11.542], [-5.591, -8.154, 11.542], [-2.648, -9.174, 11.542], [-6.768, -1.019, 11.542], [-7.65, -4.077, 11.542], [1.177, -7.135, 11.542], [3.237, -11.212, 11.542], [-0.883, -3.058, 11.542], [-1.765, -6.116, 11.542], [0.294, -10.193, 11.542], [-3.825, -2.039, 11.542], [0.147, -5.096, 11.545], [-0.736, -8.154, 11.545], [2.207, -9.174, 11.545], [-1.913, -1.019, 11.545], [-2.795, -4.077, 11.545], [-3.678, -7.135, 11.545], [-1.618, -11.212, 11.545], [-5.738, -3.058, 11.545], [-6.62, -6.116, 11.545], [-4.561, -10.193, 11.545], [-8.68, -2.039, 11.545], [-2.795, -4.077, 9.369], [-3.678, -7.135, 9.369], [-0.736, -8.154, 9.369], [-1.618, -11.212, 9.369], [-5.738, -3.058, 9.369], [-6.62, -6.116, 9.369], [-4.561, -10.193, 9.369], [-8.68, -2.039, 9.369], [0.147, -5.096, 9.369], [2.207, -9.174, 9.369], [-1.913, -1.019, 9.369], [-7.65, -4.077, 9.285], [1.177, -7.135, 9.285], [-5.591, -8.154, 9.285], [3.237, -11.212, 9.285], [-0.883, -3.058, 9.285], [-1.765, -6.116, 9.285], [0.294, -10.193, 9.285], [-3.825, -2.039, 9.285], [-4.708, -5.096, 9.285], [-2.648, -9.174, 9.285], [-6.768, -1.019, 9.285], [-0.883, -3.058, 7.223], [-1.765, -6.116, 7.223], [1.177, -7.135, 7.223], [0.294, -10.193, 7.223], [-3.825, -2.039, 7.223], [-4.708, -5.096, 7.223], [-2.648, -9.174, 7.223], [-6.768, -1.019, 7.223], [-7.65, -4.077, 7.223], [-5.591, -8.154, 7.223], [0.0, 0.0, 7.223], [-5.738, -3.058, 7.0], [-6.62, -6.116, 7.0], [-3.678, -7.135, 7.0], [-4.561, -10.193, 7.0], [-8.68, -2.039, 7.0], [0.147, -5.096, 7.0], [2.207, -9.174, 7.0], [-1.913, -1.019, 7.0], [-2.795, -4.077, 7.0], [-0.736, -8.154, 7.0], [-1.618, -11.212, 7.0]]}, "structure_after_dft": {"cell_A": [[-9.71, 0.0, 0.0], [3.237, -11.212, 0.0], [0.0, 0.0, 29.413]], "symbols": ["Mo", "S", "Se", "Mo", "S", "Se", "Mo", "S", "Se", "Mo", "S", "Se", "Mo", "S", "Se", "Mo", "S", "Se", "Mo", "S", "Se", "Mo", "S", "Se", "Mo", "S", "Se", "Mo", "S", "Se", "Mo", "S", "Se", "Mo", "S", "Se", "Ta", "Ta", "Ta", "Ta", "Ta", "Ta", "Ta", "Ta", "Ta", "Ta", "Ta", "C", "C", "C", "C", "C", "C", "C", "C", "C", "C", "C", "Ta", "Ta", "Ta", "Ta", "Ta", "Ta", "Ta", "Ta", "Ta", "Ta", "Ta", "C", "C", "C", "C", "C", "C", "C", "C", "C", "C", "C", "Ta", "Ta", "Ta", "Ta", "Ta", "Ta", "Ta", "Ta", "Ta", "Ta", "Ta", "C", "C", "C", "C", "C", "C", "C", "C", "C", "C", "C", "Ta", "Ta", "Ta", "Ta", "Ta", "Ta", "Ta", "Ta", "Ta", "Ta", "Ta", "C", "C", "C", "C", "C", "C", "C", "C", "C", "C", "C", "Ta", "Ta", "Ta", "Ta", "Ta", "Ta", "Ta", "Ta", "Ta", "Ta", "Ta", "C", "C", "C", "C", "C", "C", "C", "C", "C", "C", "C"], "positions_A": [[-7.131, -18.921, 20.464], [-7.161, -17.042, 18.987], [-7.14, -17.084, 22.211], [-8.731, -16.094, 20.523], [-8.662, -14.229, 19.0], [-8.665, -14.22, 22.218], [-10.287, -13.296, 20.541], [-10.275, -11.455, 18.977], [-10.287, -11.396, 22.175], [-3.868, -18.884, 20.49], [-3.887, -16.987, 19.048], [-3.885, -17.061, 22.248], [-5.508, -16.125, 20.554], [-5.431, -14.294, 19.023], [-5.476, -14.239, 22.234], [-7.048, -13.289, 20.498], [-7.017, -11.43, 18.895], [-7.034, -11.392, 22.139], [-8.661, -10.488, 20.454], [-8.722, -8.584, 18.956], [-8.726, -8.633, 22.158], [-0.636, -18.89, 20.437], [-0.681, -16.959, 18.982], [-0.626, -17.067, 22.21], [-2.257, -16.088, 20.578], [-2.205, -14.245, 19.07], [-2.206, -14.214, 22.266], [-3.831, -13.328, 20.546], [-3.798, -11.538, 18.924], [-3.842, -11.413, 22.162], [-5.426, -10.49, 20.414], [-5.498, -8.561, 18.888], [-5.463, -8.632, 22.128], [-2.219, -10.53, 20.454], [-2.28, -8.678, 18.902], [-2.267, -8.651, 22.135], [1.193, -7.147, 15.967], [0.283, -10.196, 15.962], [-0.034, -0.016, 16.015], [-0.9, -3.058, 15.97], [-1.731, -6.109, 15.98], [-2.63, -9.137, 16.016], [-3.842, -2.044, 15.958], [-4.681, -5.139, 15.993], [-5.581, -8.192, 16.028], [-6.79, -0.967, 16.013], [-7.652, -4.057, 15.975], [-3.665, -7.14, 16.124], [-4.566, -10.188, 16.125], [-1.629, -11.205, 16.114], [-5.745, -3.058, 16.111], [-6.608, -6.126, 16.111], [2.205, -9.186, 16.119], [-8.691, -2.027, 16.12], [0.164, -5.085, 16.114], [-0.72, -8.146, 16.119], [-1.934, -1.029, 16.124], [-2.797, -4.087, 16.119], [-6.62, -6.116, 13.86], [2.207, -9.174, 13.86], [-4.561, -10.193, 13.86], [-8.68, -2.039, 13.86], [0.147, -5.096, 13.86], [-0.736, -8.154, 13.86], [-1.913, -1.019, 13.86], [-2.795, -4.077, 13.86], [-3.678, -7.135, 13.86], [-4.855, 0.0, 13.86], [-5.738, -3.058, 13.86], [-1.765, -6.116, 13.861], [-2.648, -9.174, 13.861], [0.294, -10.193, 13.861], [-3.825, -2.039, 13.861], [-4.708, -5.096, 13.861], [-5.591, -8.154, 13.861], [-6.768, -1.019, 13.861], [-7.65, -4.077, 13.861], [1.177, -7.135, 13.861], [3.237, -11.212, 13.861], [-0.883, -3.058, 13.861], [-4.708, -5.096, 11.625], [-5.591, -8.154, 11.625], [-2.648, -9.174, 11.625], [-6.768, -1.019, 11.625], [-7.65, -4.077, 11.625], [1.177, -7.135, 11.625], [3.237, -11.212, 11.625], [-0.883, -3.058, 11.625], [-1.765, -6.116, 11.625], [0.294, -10.193, 11.625], [-3.825, -2.039, 11.625], [0.147, -5.096, 11.628], [-0.736, -8.154, 11.628], [2.207, -9.174, 11.628], [-1.913, -1.019, 11.628], [-2.795, -4.077, 11.628], [-3.678, -7.135, 11.628], [-1.618, -11.212, 11.628], [-5.738, -3.058, 11.628], [-6.62, -6.116, 11.628], [-4.561, -10.193, 11.628], [-8.68, -2.039, 11.628], [-2.795, -4.077, 9.408], [-3.678, -7.135, 9.408], [-0.736, -8.154, 9.408], [-1.618, -11.212, 9.408], [-5.738, -3.058, 9.408], [-6.62, -6.116, 9.408], [-4.561, -10.193, 9.408], [-8.68, -2.039, 9.408], [0.147, -5.096, 9.408], [2.207, -9.174, 9.408], [-1.913, -1.019, 9.408], [-7.65, -4.077, 9.395], [1.177, -7.135, 9.395], [-5.591, -8.154, 9.395], [3.237, -11.212, 9.395], [-0.883, -3.058, 9.395], [-1.765, -6.116, 9.395], [0.294, -10.193, 9.395], [-3.825, -2.039, 9.395], [-4.708, -5.096, 9.395], [-2.648, -9.174, 9.395], [-6.768, -1.019, 9.395], [-0.883, -3.058, 7.298], [-1.765, -6.116, 7.298], [1.177, -7.135, 7.298], [0.294, -10.193, 7.298], [-3.825, -2.039, 7.298], [-4.708, -5.096, 7.298], [-2.648, -9.174, 7.298], [-6.768, -1.019, 7.298], [-7.65, -4.077, 7.298], [-5.591, -8.154, 7.298], [0.0, 0.0, 7.298], [-5.738, -3.058, 7.095], [-6.62, -6.116, 7.095], [-3.678, -7.135, 7.095], [-4.561, -10.193, 7.095], [-8.68, -2.039, 7.095], [0.147, -5.096, 7.095], [2.207, -9.174, 7.095], [-1.913, -1.019, 7.095], [-2.795, -4.077, 7.095], [-0.736, -8.154, 7.095], [-1.618, -11.212, 7.095]]}}], "notes_on_the_results": {"notes": ["the sheet is polar, so its ionisation energy and affinity are those of the side that faces the contact; on the free sheet's far side the vacuum level differs from that side's by −0.74 eV, in r²SCAN", "in the slab's own method the sheet's conduction edge lies at +0.01 eV from the Fermi level, so with 0.1 eV of smearing electrons enter that band and hold the Fermi level there; the electron barrier uses HSE06's edge with its spin–orbit shift, which lies at +0.16 eV from that one", "some of the sheet's atoms lie about a bond's length from the contact's, so mixed states may lie in its gap"]}, "run_times": ["starting structure from the learned potential PET-MAD, 2 runs (124 to 146 atoms): 60 to 81 s each on 16 vCPUs (AMD EPYC).", "r²SCAN+rVV10 relaxation in our DFT code, 2 runs (124 to 146 atoms): 431 to 489 s each on 60 vCPUs (Intel Xeon).", "r²SCAN+rVV10 single point in our DFT code, 2 runs (124 to 146 atoms): 162 to 178 s each on 60 vCPUs (AMD EPYC).", "r²SCAN+rVV10 single points on the whole and its two parts in our DFT code, 2 runs (124 to 146 atoms): 159 to 308 s each on 60 vCPUs (AMD EPYC, Intel Xeon)."]}